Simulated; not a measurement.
{"property": "energy of a planar fault", "host": "CdS", "host_structure": "wurtzite", "fault": "I2 stacking fault on (0 0 0 1)", "condition": "−3% of normal strain", "series": ["The I2 stacking fault on (0 0 0 1) in wurtzite CdS, by normal strain"], "definition": "The energy is the excess over the perfect crystal, for each unit of the fault's area. The strain lies along the normal, with the plane's lattice held. Every functional's energy is at r²SCAN's constant normal stress, and counts the work done against that, which is most of the strain's effect, so their agreement on it says little.", "method": "r²SCAN, with plane waves and PAW, in a periodic cell of 32 atoms with no vacuum, and one fault in its 53 Å. The stacking defines the structure, so none was searched for. The atoms and the cell relaxed along the normal, keeping the threefold symmetry. The plane waves faded out smoothly about a cutoff of 390 eV, with Gaussian smearing of 0.01 eV, and energies are taken to zero width. It was relaxed on 7×7×1 (generalised) k-points, and its energy is on 11×11×1 (generalised). The DFT code's search for lower electronic states ran on each final structure, and included magnetic ones. HSE06, PBEsol and LDA repeated it as single points on r²SCAN's structures, at 300, 300 and 300 eV. The structures were scaled by 0.991 for PBEsol and 0.979 for LDA, which brings the pure host to that functional's own volume. HSE06 took the coarser mesh, and its energies add r²SCAN's change from that to the finer one. TASK gave band edges alone. There is no spin–orbit coupling, and no vibration or temperature. Neighbours are listed out to 3.10 Å, or to 1.22 times the nearest one's distance if that is more.", "known_errors": "Against measured intrinsic, I2 and single Shockley faults in 20 semiconductors, the median error was 10% (6 mJ/m²) in r²SCAN, 11% in HSE06, 18% in PBEsol and 29% in LDA. r²SCAN missed by a factor of 1.7 to 4.6 in ZnO, where it was low, and in GaN, InN, BeO, ZnS and ZnSe, where it was high. Other stackings' energies weren't checked. Cells half as long again moved 14 faults' energies by 1.2 mJ/m² (0.5%) on average, and at most by 9 (2.5%). The effect of strain or of carriers hasn't been checked against measurements.", "fault_energy_mJ_per_m2": {"r2SCAN": 15.5, "HSE06": 15.8, "PBEsol": 10.0, "LDA": 5.8}, "agreement": "The methods agree on the sign. They span 10, or 85% of their mean size.", "band_edges": {"about": "These are one-electron levels of the repeated cell, with no exciton. Each shift is from the perfect crystal's edge, aligned by the atoms' potentials midway between faults, and a narrowing over the gap means that the bands overlap. r²SCAN looked for the edges at the crystal's valleys and along lines of the plane's zone, and the other functionals took its best k-points, which are in the cell's first two reciprocal vectors. A share is a level's within 8 Å of a fault's middle, where 31% of the atoms lie. A level that the fault binds weakly or repels depends on the faults' spacing, and on the field that their steps of potential leave between them. A shift away from the gap comes from the repetition, and a lone fault has none. Against 12 measured falls of an exciton's energy at stacking faults, HSE06's narrowing had a median error of 23% (0.03 eV). It was within 15% for six of seven faults in 4H-SiC and 78% too large for the (4,1) fault, and 31 to 52% too small in GaN, ZnO and GaAs. Other boundaries' levels weren't checked. Cells half as long again moved five narrowings by 0.02 eV (14%) on average, and more than doubled 3C-SiC's, which is polar.", "HSE06": {"perfect_gap_eV": 2.278, "narrowing_eV": 0.035, "last_filled_level": {"shift_eV": 0.012, "share_near_a_fault": 0.35, "k_in_the_plane": [0.0, 0.0]}, "first_empty_level": {"shift_eV": -0.023, "share_near_a_fault": 0.4, "k_in_the_plane": [0.0, 0.0]}}, "r2SCAN": {"perfect_gap_eV": 1.724, "narrowing_eV": 0.035, "last_filled_level": {"shift_eV": 0.012, "share_near_a_fault": 0.35, "k_in_the_plane": [0.0, 0.0]}, "first_empty_level": {"shift_eV": -0.023, "share_near_a_fault": 0.39, "k_in_the_plane": [0.0, 0.0]}}, "TASK": {"perfect_gap_eV": 2.85, "narrowing_eV": 0.048, "last_filled_level": {"shift_eV": 0.013, "share_near_a_fault": 0.36, "k_in_the_plane": [0.0, 0.0]}, "first_empty_level": {"shift_eV": -0.035, "share_near_a_fault": 0.46, "k_in_the_plane": [0.0, 0.0]}}, "agreement_on_the_narrowing": "The methods agree on the sign. They span 0.013, or 33% of their mean size."}, "rise_in_an_electron's_potential_energy_across_the_fault_towards_the_cation_face_eV": {"r2SCAN": -0.11, "HSE06": -0.115, "PBEsol": -0.097, "LDA": -0.088}, "at_the_fault_r2SCAN": {"energy_for_each_cell_of_the_plane_meV": 14.5, "area_of_that_cell_ang2": 15.02, "on_the_coarser_mesh_mJ_per_m2": 15.6, "expansion_along_the_normal_ang": 0.013, "layers_by_cubic_or_hexagonal_stacking": "hhhhhhhcchhhhhhh", "nearest_inequivalent_atoms": [{"element": "S", "height_ang": -3.66, "stacking": "hexagonal", "neighbours_ang": "4 Cd at 2.521", "bader_charge_e": -0.94}, {"element": "Cd", "height_ang": -2.91, "stacking": "cubic", "neighbours_ang": "3 S at 2.520, 1 S at 2.526", "bader_charge_e": 0.94}, {"element": "S", "height_ang": -0.38, "stacking": "cubic", "neighbours_ang": "3 Cd at 2.521, 1 Cd at 2.526", "bader_charge_e": -0.94}, {"element": "Cd", "height_ang": 0.38, "stacking": "cubic", "neighbours_ang": "3 S at 2.521, 1 S at 2.526", "bader_charge_e": 0.94}, {"element": "S", "height_ang": 2.9, "stacking": "cubic", "neighbours_ang": "4 Cd at 2.523", "bader_charge_e": -0.94}, {"element": "Cd", "height_ang": 3.66, "stacking": "hexagonal", "neighbours_ang": "4 S at 2.522", "bader_charge_e": 0.94}]}, "perfect_crystal_r2SCAN": {"space_group": "P6_3mc (186)", "unstrained_cell_to_which_the_indices_refer": {"a_ang": 4.164, "b_ang": 4.164, "c_ang": 6.765, "alpha": 90.0, "beta": 90.0, "gamma": 120.0}, "bulk_modulus_at_fixed_shape_and_sites_GPa": 60, "unstrained_gap_eV": 1.64, "stress_xx_yy_zz_GPa_tension_positive": [-1.5, -1.5, -2.8], "atoms": [{"element": "S", "neighbours_ang": "3 Cd at 2.520, 1 Cd at 2.525", "bader_charge_e": -0.94}, {"element": "Cd", "neighbours_ang": "3 S at 2.520, 1 S at 2.525", "bader_charge_e": 0.94}]}, "structure_r2SCAN": {"space_group": "R3m (160)", "cell_ang": [[4.164, 0.0, 0.0], [2.082, 3.606, 0.0], [-2.082, -1.202, 52.511]], "atoms_ang": ["Cd 0.000 0.000 -0.006", "S 0.000 0.000 2.519", "Cd 2.082 1.202 3.276", "S 2.082 1.202 5.800", "Cd 0.000 0.000 6.558", "S 0.000 0.000 9.082", "Cd 2.082 1.202 9.839", "S 2.082 1.202 12.364", "Cd 0.000 0.000 13.121", "S 0.000 0.000 15.645", "Cd 2.082 1.202 16.402", "S 2.082 1.202 18.927", "Cd 0.000 0.000 19.684", "S 0.000 0.000 22.208", "Cd 2.082 1.202 22.963", "S 2.082 1.202 25.489", "Cd 4.164 2.404 26.247", "S 4.164 2.404 28.773", "Cd 0.000 0.000 29.535", "S 0.000 0.000 32.059", "Cd 4.164 2.404 32.816", "S 4.164 2.404 35.340", "Cd 0.000 0.000 36.097", "S 0.000 0.000 38.622", "Cd 4.164 2.404 39.379", "S 4.164 2.404 41.903", "Cd 0.000 0.000 42.661", "S 0.000 0.000 45.185", "Cd 4.164 2.404 45.942", "S 4.164 2.404 48.467", "Cd 0.000 0.000 49.224", "S 0.000 0.000 51.748"]}, "run_times": ["r²SCAN relaxation of the perfect crystal, in the DFT code (4 atoms): 13 s on 8 vCPUs (AMD EPYC).", "r²SCAN relaxation of a fault, with single points of it and of the perfect crystal, in the DFT code (32 atoms): 219 s on 16 vCPUs (Intel Xeon).", "HSE06 single points on r²SCAN's structures, in the DFT code (32 atoms): 524 s on 16 vCPUs (AMD EPYC).", "PBEsol search for the perfect crystal's volume, in the DFT code (4 atoms): 5 s on 8 vCPUs (AMD EPYC).", "PBEsol single points on r²SCAN's structures, in the DFT code (32 atoms): 40 s on 16 vCPUs (AMD EPYC).", "LDA search for the perfect crystal's volume, in the DFT code (4 atoms): 4 s on 8 vCPUs (AMD EPYC).", "LDA single points on r²SCAN's structures, in the DFT code (32 atoms): 53 s on 16 vCPUs (AMD EPYC 9755).", "TASK single points on r²SCAN's structures, in the DFT code (32 atoms): 194 s on 16 vCPUs (AMD EPYC)."]}